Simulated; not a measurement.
{"formula": "InVO4", "space_group": "P2/c", "property": "point defect", "of": {"defect": "V on In's site"}, "method": {"name": "r²SCAN supercell at one k-point, searched from several starting structures in PBEsol, relaxed in VASP, given its energies by single points in our DFT code, corrected for its size, and set against HSE06's band edges", "program": "VASP 6.6.1 for the supercells' structures, with our DFT code for their energies, our DFT code for the band edges and the permittivity, and pydefect 0.10.1 for the correction", "known_error": "This sort of defect wasn't checked systematically, but donors' levels deeper than 0.1 eV were 0.4 eV from measured ones on average, and anion vacancies' 0.6 eV; formation energies were 0.5 eV off for Schottky and Frenkel pairs, nearly all in halides, and a like calculation of neutral oxygen vacancies was 0.8 eV off. All those tests but the oxygen vacancies' had VASP's energies for the supercells, and not our DFT code's. The cells weren't relaxed again in our DFT code, which would usually change the energies only slightly. A capture's relaxation and emission peak are more sensitive to that."}, "notes": ["Charges from +2 to 0 were calculated, in a supercell of 96 atoms whose images lie 11.0 Å apart. There, at one mean-value k-point, away from Γ, VASP relaxed 14 defect structures with PBEsol, and then, with r²SCAN, the best at each charge that the defect held. A relaxation stops, often at its first step in the second functional, once it is predicted to gain under 4 meV more in the first or 8 meV in the second, and that gain is counted. One that runs out of steps may have up to 50 meV left. The size correction (after Kumagai and Oba) uses a static permittivity of 19 to 47 by axis.", "Only the nearest neighbours are listed, so longer bonds may be left out. In such a compound of V, HSE06's gap may be too wide as well as too narrow, and the levels' depths err with it. The edges' error also passes into the formation energies of charged states, and of those with a shallow or localised carrier.", "The remaining notes are on the crystal's structure and ground state.", "A real form can lie above another if it is made at high pressure or temperature. DFT can also misrank two forms, as r²SCAN puts rutile above anatase, and hcp Co above bcc.", "The gap in r²SCAN is typically 20 to 30% too narrow, by our tests."], "caution": "Some of these results are doubtful; see the notes after them.", "values": {"host_band_gap_eV": 3.04, "stable_charges": [2, 1, 0], "further_charges_may_be_stable": true, "transition_levels": [{"charges": "+2/+1", "above_valence_band_eV": 2.22, "below_conduction_band_eV": 0.82}, {"charges": "+1/0", "above_valence_band_eV": 2.54, "below_conduction_band_eV": 0.49}], "formation_energy_with_fermi_level_at_valence_band_top_eV": {"+2": -4.22, "+1": -2.01, "0": 0.54}, "formation_energy_with_fermi_level_in_mid_gap_eV": -1.19, "growth_for_these_energies": {"favours_the_defect": "most", "chemical_potentials_from_elements_at_0_K_eV": {"V": -4.38, "In": -1.98}, "in_equilibrium_with": ["the phases into which the crystal would decompose, in its place", "solid In₂O₃ from the Materials Project", "solid InV₃O₉ from Alexandria", "solid V₆O₁₃ from the Materials Project"]}, "opposite_growth": {"chemical_potentials_from_elements_at_0_K_eV": {"V": -6.04, "In": -2.98}, "in_equilibrium_with": ["the phases into which the crystal would decompose, in its place", "O₂ gas at 1000 K and 1 bar", "solid In₂O₃ from the Materials Project", "solid InV₃O₉ from Alexandria"], "adds_to_formation_energy_eV": 0.67}, "unpaired_electrons": {"+2": 0, "+1": 1, "0": 2}, "capture_of_a_carrier": {"charge_before": 1, "captures": "hole", "zero_phonon_line_eV": 2.22, "relaxation_energy_eV": null, "mean_phonon_energy_meV": null, "huang_rhys_factor": null, "classical_barrier_to_nonradiative_capture_eV": null, "emission_peak_if_radiative_eV": null, "emission_width_at_300_K_eV": null}}, "structure": {"cell": {"a": 4.737, "b": 5.632, "c": 4.942, "beta": 92.15}, "sites": [["In", "2e", 0, 0.2005, 0.25], ["V", "2f", 0.5, 0.6809, 0.25], ["O", "4g", 0.2515, 0.1235, 0.611], ["O", "4g", 0.2897, 0.4032, 0.0441]], "relaxed_in": "r²SCAN", "starting_structure": "a calculated one from the Materials Project"}, "ground_state": {"method": "r²SCAN", "program": "our DFT code", "energy_above_hull_meV_per_atom": 57, "magnetic_order": "none"}, "notes_on_the_results": {"notes": ["Aligned by the mean electrostatic potential, HSE06's valence-band top lies 0.66 eV below r²SCAN's, and its conduction-band bottom 0.43 eV above r²SCAN's, whose gap is 1.94 eV with the supercell's settings. Unless it is said below, a deep level stays put while those edges move, so its depth changes by that edge's shift.", "The formation energies and levels are from single points in our DFT code with r²SCAN, at the same k-point, on the structures that VASP relaxed: the perfect cell's and the defect's at charges of +2, +1 and 0. The elements' energies are our DFT code's too, as the chemical potentials are. The structures, the spins, the orbitals that decide which states count and the relaxation that follows a capture are VASP's. So are r²SCAN's own gap and band edges above, and the energy by which the perfect crystal traps a carrier, which therefore compares only roughly with the energies here.", "At a charge of +2, it has 6 O at 1.71 to 2.20 Å, where In had 6 O at 2.08 to 2.30 Å. At a charge of +1, with one unpaired electron and 64% of the atoms' spin on one V, it has 6 O at 1.74 to 2.20 Å, where In had 6 O at 2.08 to 2.30 Å. At a charge of 0, with two unpaired electrons and 40% of the atoms' spin on one V, it has 6 O at 1.79 to 2.18 Å, where In had 6 O at 2.08 to 2.30 Å.", "These energies put the crystal 12 meV per atom above its competing phases of other formulas, which is within the functional's error, so it is taken as level with them, which narrows the chemical potentials' range or fixes them.", "At a charge of +1 the defect can capture a hole from the valence-band top, which frees 2.22 eV. The energy that the atoms then give to phonons is too sensitive to the small forces that were left on the initial structure, so it isn't given, and nor is what follows from it. Any error in HSE06's gap passes into these energies. Transitions within V's own d or f shells weren't calculated. The hole is taken from its band's edge, though by this method it first traps itself in this crystal, by perhaps 0.20 eV, which would lower the zero-phonon line by as much.", "Where V has a partly filled d or f shell, its levels are less sure, since r²SCAN misplaces such a shell. No run was made at a negative charge, since the search stops where PBEsol shows no level of the defect's own for more electrons, so such a state isn't ruled out.", "O₂ is taken as no richer than at 1000 K and 1 bar, and all else is at 0 K. With the Fermi level less than 2.11 eV above the valence-band top its energy is below zero, so it would form until it had pushed the Fermi level back.", "The remaining notes are on the crystal's structure and ground state.", "The crystal lies 57 meV per atom above another structure of this formula, a measured one (COD 2106117) in space group Cmcm."]}, "run_times": {"this_property": ["Our DFT code, r²SCAN single point, 5 runs: from 10 s (12 atoms, 72 k-points) to 2.3 min (96 atoms, 1 k-point, spin-polarised, charged cell) on 4 vCPUs, summing to 7.0 min.", "Our DFT code, HSE06 single point with band energies (12 atoms, 72 k-points, bands at 2 k-points): 41 s on 16 vCPUs (AMD EPYC).", "Our DFT code, r²SCAN single point with band energies (12 atoms, 160 k-points, bands at 4 k-points): 9 s on 4 vCPUs (AMD EPYC).", "Our DFT code, r²SCAN DFPT Γ-point phonons, permittivity and Born charges with their ground state (12 atoms, 108 k-points, further k-points of its own for the field's response): 29 s on 16 vCPUs (AMD EPYC).", "pydefect, finite-size charge corrections, 11 runs: 1 to 3 s each on 4 vCPUs, summing to 21 s.", "Its runs, timed or not, include those on the perfect crystal, and any on an element, but not those behind its hull of competing phases."]}}